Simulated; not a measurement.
{"formula": "InS", "space_group": "I4/mmm", "property": "surface energy and band edges", "of": {"face": "(1 0 1)", "termination": "S, with In at 0.84 Å beneath it as cut"}, "method": {"name": "r²SCAN on a slab", "program": "dft"}, "notes": ["The cut breaks 16.8 In–S (2.83 Å) bonds per nm², for the two new faces together.", "The slab is bare and stoichiometric. A learned potential (PET-OMat) chose its cut and starting positions, from which r²SCAN relaxed it, with its middle held."], "caution": "Some of these results are doubtful; see the notes after them.", "values": {"surface_energy_J_per_m2": null, "ionisation_energy_eV": null, "electron_affinity_eV": null}, "structure": {"cell": {"a": 3.981, "c": 11.272}, "sites": [["In", "4e", 0, 0, 0.124], ["S", "4e", 0, 0, 0.3481]], "relaxed_in": "r²SCAN", "starting_structure": "a calculated one from the Materials Cloud three-dimensional crystals database, as copied in the data set Massive Atomic Diversity", "slab": {"atoms": 24, "thickness_A": 22.5, "surface_cell": {"a": 3.98, "b": 6.3, "gamma": 108.4}}}, "ground_state": {"method": "r²SCAN", "program": "dft", "energy_above_hull_meV_per_atom": 44, "magnetic_order": "none"}, "notes_on_the_results": {"notes": ["More than 3.5 Å below the face, neighbouring atoms move 0.5 Å against each other as the slab relaxes, so it may no longer be a piece of this crystal. So its figures are unreliable, and none is given as a value.", "The remaining notes are on the crystal's structure and ground state.", "The crystal lies 44 meV per atom above another structure of this formula, one built by analogy with a form of InSe, in space group P6_3/mmc.", "Another structure of this formula, a measured one (COD 1540925) in space group Pnnm, lies 39 meV per atom below the crystal.", "In r²SCAN, a gap as narrow as this crystal's is often half the real one, or less."], "on_the_method": {"known_error": "None applies, since it gives no value."}}, "run_times": {"this_property": ["The learned potential PET-OMat, first guess at the structure, which DFT may not use (4 atoms): 9 s on 4 vCPUs (AMD EPYC).", "The learned potential PET-OMat, screening and relaxations of candidate slabs, 3 runs (at most 128 atoms): from 30 s (1 face) to 2.0 min (13 faces) on 16 vCPUs (AMD EPYC), summing to 3.3 min.", "r²SCAN relaxation in a fixed cell, 6 runs (cell with vacuum): from 13 s (24 atoms, 16 k-points, 4 steps) to 34 s (40 atoms, 12 k-points, 6 steps) on 16 vCPUs (AMD EPYC), summing to 1.8 min.", "r²SCAN single point, 6 runs: from 7 s (4 atoms, 300 k-points) to 24 s (24 atoms, 25 k-points, cell with vacuum) on 4 vCPUs (AMD EPYC), summing to 81 s.", "r²SCAN single point, 5 runs (cell with vacuum): from 10 s (16 atoms, 64 k-points) to 26 s (40 atoms, 20 k-points) on 16 vCPUs (AMD EPYC), summing to 74 s.", "r²SCAN single point with band energies, 3 runs (cell with vacuum): from 20 s (24 atoms, 64 k-points, bands at 32 k-points) to 36 s (40 atoms, 20 k-points, bands at 20 k-points) on 16 vCPUs (AMD EPYC), summing to 82 s.", "r²SCAN single point with band energies (4 atoms, 243 k-points, bands at 1 k-point): 5 s on 4 vCPUs (AMD EPYC).", "HSE06 single point with band energies (4 atoms, 243 k-points, bands at 4 k-points): 13 s on 16 vCPUs (AMD EPYC).", "HSE06 single point, 2 runs (cell with vacuum): 2.7 min (24 atoms, 9 k-points) and 7.9 min (28 atoms, 6 k-points) on 16 vCPUs (AMD EPYC).", "Together these used 5.1 vCPU-hours.", "These runs were for 3 cuts of its faces together."]}}